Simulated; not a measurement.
{"material": "amorphous B₀.₆Sc₀.₄O₁.₅ on 4H-SiC", "family": "amorphous insulators on GaN and silicon carbide", "design": {"channel": "4H-SiC", "host": "B", "guest": "Sc", "share": 0.4, "nitrogen": 0}, "what": "one periodic stack of amorphous B₀.₆Sc₀.₄O₁.₅ and 4H-SiC(0001), with two interfaces", "formula": "Sc18B26C120H24O78Si120", "method": "Quenched from the melt with the learned potential PET-MAD, and partly relaxed in r²SCAN with the channel's inner planes held. The barriers use this stack's line-up, HSE06 edges for the channel, and dielectric-dependent PBE0 edges for the vibrating glass. The channel is two mirrored halves, whose backs are capped with hydrogen and face each other across a gap.", "check_against_measurements": {"summary": "Barriers for holes were compared with 18 photoemission values from three groups, mostly of simple oxides on GaN. A change of insulator within one group's values was 0.63 eV off, against 1.03 eV for predicting no change, but among the metal oxides alone it was hardly better than predicting no change. Barriers for electrons failed the same check (1.6 eV off, no better than no change), and oxynitrides, the interface's own dipole and the other properties are unchecked.", "properties": {"barrier for holes": {"bar": "missed, with an error in a change of 0.63 eV, where 0.5 was allowed and predicting no change gives 1.03", "least_change_taken_as_resolved": "0.65 eV"}}, "failed": {"barrier for electrons": "an error in a change of 1.63 eV, against a bar of 0.50 and 1.60 for predicting no change"}}, "known_limit": "Against 12 measured cases on GaN and SiC, ten of this method's conduction edges were within about 0.8 eV, as often high as low. MgO's was about 3 eV too low, and that of an oxide of Al and Ti 1.5 eV too high. So a change in the barrier for electrons between insulators was no better than predicting none.", "caveats": ["By our own rule, a cell is partly crystallised if its cations' strongest Bragg peak is over half a perfect crystal's. Glassy ones have 0.15 to 0.4 of it, and some lie between.", "The hybrid's gaps of these glasses can miss those of real films by about 2 eV either way. Silica's is 9.9 eV against a measured 8.9 (Afanas'ev and Stesmans, 2000), and MgO's barriers on GaN are 2.3 eV for holes and 0.1 for electrons, against a measured 1.2 and 2.8 (Supardan and colleagues, 2019)."], "quench_ps": 14.1, "partly_crystallised": false, "strongest_bragg_peak_of_the_cations": 0.183, "barriers_ev": {"electrons": 2.148, "holes": 2.476}, "r2scan_gap_at_one_k_point_ev": 2.37, "largest_force_left_ev_angstrom": 0.102, "structure_from_learned_potential": {"lattice_angstrom": [[9.228, 5.328, 0.0], [-9.228, 5.328, 0.0], [0.0, 0.0, 44.979]], "sites_fractional": [["Si", 0.9997, 0.5078, 0.611], ["Si", 0.1675, 0.841, 0.6083], ["Si", 0.0023, 0.0006, 0.6079], ["Si", 0.162, 0.3358, 0.6099], ["Si", 0.3341, 0.6717, 0.6095], ["Si", 0.3403, 0.1738, 0.6107], ["Si", 0.4965, 0.5059, 0.6091], ["Si", 0.6668, 0.836, 0.6111], ["Si", 0.5032, 0.0022, 0.6083], ["Si", 0.6666, 0.337, 0.6091], ["Si", 0.832, 0.6732, 0.6094], ["Si", 0.8388, 0.1726, 0.6088], ["C", 0.1665, 0.6724, 0.5962], ["C", 0.3367, 0.0059, 0.5955], ["C", 0.1698, 0.1703, 0.5966], ["C", 0.3286, 0.5011, 0.5955], ["C", 0.5026, 0.8361, 0.595], ["C", 0.4999, 0.3385, 0.5952], ["C", 0.6656, 0.6708, 0.5951], ["C", 0.8352, 0.0025, 0.5961], ["C", 0.67, 0.1701, 0.5956], ["C", 0.8343, 0.5058, 0.596], ["C", 0.9997, 0.8353, 0.5941], ["C", 0.0006, 0.3413, 0.5952], ["Si", 0.1663, 0.6672, 0.5537], ["Si", 0.334, 0.0012, 0.5534], ["Si", 0.1678, 0.1677, 0.5538], ["Si", 0.3322, 0.4999, 0.5536], ["Si", 0.5008, 0.8335, 0.5534], ["Si", 0.4996, 0.3341, 0.5535], ["Si", 0.6664, 0.6674, 0.5535], ["Si", 0.8331, 0.9998, 0.5536], ["Si", 0.6674, 0.1673, 0.5534], ["Si", 0.8337, 0.5011, 0.5537], ["Si", 0.9994, 0.833, 0.5527], ["Si", 0.0002, 0.3354, 0.5534], ["C", 0.1667, 0.5, 0.5394], ["C", 0.3333, 0.8333, 0.5394], ["C", 0.1667, 1.0, 0.5394], ["C", 0.3333, 0.3333, 0.5394], ["C", 0.5, 0.6667, 0.5394], ["C", 0.5, 0.1667, 0.5394], ["C", 0.6667, 0.5, 0.5394], ["C", 0.8333, 0.8333, 0.5394], ["C", 0.6667, 1.0, 0.5394], ["C", 0.8333, 0.3333, 0.5394], ["C", 0.0, 0.6667, 0.5394], ["C", 0.0, 0.1667, 0.5394], ["Si", 0.1667, 0.5, 0.4973], ["Si", 0.3333, 0.8333, 0.4973], ["Si", 0.1667, 1.0, 0.4973], ["Si", 0.3333, 0.3333, 0.4973], ["Si", 0.5, 0.6667, 0.4973], ["Si", 0.5, 0.1667, 0.4973], ["Si", 0.6667, 0.5, 0.4973], ["Si", 0.8333, 0.8333, 0.4973], ["Si", 0.6667, 1.0, 0.4973], ["Si", 0.8333, 0.3333, 0.4973], ["Si", 0.0, 0.6667, 0.4973], ["Si", 0.0, 0.1667, 0.4973], ["C", 0.1667, 0.6667, 0.4833], ["C", 0.3333, 0.0, 0.4833], ["C", 0.1667, 0.1667, 0.4833], ["C", 0.3333, 0.5, 0.4833], ["C", 0.5, 0.8333, 0.4833], ["C", 0.5, 0.3333, 0.4833], ["C", 0.6667, 0.6667, 0.4833], ["C", 0.8333, 0.0, 0.4833], ["C", 0.6667, 0.1667, 0.4833], ["C", 0.8333, 0.5, 0.4833], ["C", 0.0, 0.8333, 0.4833], ["C", 0.0, 0.3333, 0.4833], ["Si", 0.1667, 0.6667, 0.4413], ["Si", 0.3333, 0.0, 0.4413], ["Si", 0.1667, 0.1667, 0.4413], ["Si", 0.3333, 0.5, 0.4413], ["Si", 0.5, 0.8333, 0.4413], ["Si", 0.5, 0.3333, 0.4413], ["Si", 0.6667, 0.6667, 0.4413], ["Si", 0.8333, 0.0, 0.4413], ["Si", 0.6667, 0.1667, 0.4413], ["Si", 0.8333, 0.5, 0.4413], ["Si", 0.0, 0.8333, 0.4413], ["Si", 0.0, 0.3333, 0.4413], ["C", 1.0, 0.5, 0.4275], ["C", 0.1667, 0.8333, 0.4275], ["C", 0.0, 0.0, 0.4275], ["C", 0.1667, 0.3333, 0.4275], ["C", 0.3333, 0.6667, 0.4275], ["C", 0.3333, 0.1667, 0.4275], ["C", 0.5, 0.5, 0.4275], ["C", 0.6667, 0.8333, 0.4275], ["C", 0.5, 1.0, 0.4275], ["C", 0.6667, 0.3333, 0.4275], ["C", 0.8333, 0.6667, 0.4275], ["C", 0.8333, 0.1667, 0.4275], ["Si", 1.0, 0.5, 0.3853], ["Si", 0.1667, 0.8333, 0.3853], ["Si", 0.0, 0.0, 0.3853], ["Si", 0.1667, 0.3333, 0.3853], ["Si", 0.3333, 0.6667, 0.3853], ["Si", 0.3333, 0.1667, 0.3853], ["Si", 0.5, 0.5, 0.3853], ["Si", 0.6667, 0.8333, 0.3853], ["Si", 0.5, 1.0, 0.3853], ["Si", 0.6667, 0.3333, 0.3853], ["Si", 0.8333, 0.6667, 0.3853], ["Si", 0.8333, 0.1667, 0.3853], ["C", 0.1667, 0.6667, 0.3713], ["C", 0.3333, 0.0, 0.3713], ["C", 0.1667, 0.1667, 0.3713], ["C", 0.3333, 0.5, 0.3713], ["C", 0.5, 0.8333, 0.3713], ["C", 0.5, 0.3333, 0.3713], ["C", 0.6667, 0.6667, 0.3713], ["C", 0.8333, 0.0, 0.3713], ["C", 0.6667, 0.1667, 0.3713], ["C", 0.8333, 0.5, 0.3713], ["C", 0.0, 0.8333, 0.3713], ["C", 0.0, 0.3333, 0.3713], ["H", 0.1667, 0.6667, 0.3475], ["H", 0.3333, 0.0, 0.3475], ["H", 0.1667, 0.1667, 0.3475], ["H", 0.3333, 0.5, 0.3475], ["H", 0.5, 0.8333, 0.3475], ["H", 0.5, 0.3333, 0.3475], ["H", 0.6667, 0.6667, 0.3475], ["H", 0.8333, 0.0, 0.3475], ["H", 0.6667, 0.1667, 0.3475], ["H", 0.8333, 0.5, 0.3475], ["H", 0.0, 0.8333, 0.3475], ["H", 0.0, 0.3333, 0.3475], ["Si", 0.9985, 0.5017, 0.0001], ["Si", 0.1612, 0.8313, 0.0002], ["Si", 0.9937, 0.9959, 0.999], ["Si", 0.1563, 0.3267, 0.998], ["Si", 0.3288, 0.6654, 0.9994], ["Si", 0.3312, 0.1686, 0.0015], ["Si", 0.495, 0.4915, 0.9998], ["Si", 0.661, 0.8309, 0.0001], ["Si", 0.4989, 0.0012, 0.0021], ["Si", 0.6699, 0.3376, 0.9996], ["Si", 0.8312, 0.6649, 0.0006], ["Si", 0.8226, 0.1618, 0.0021], ["C", 0.1654, 0.6671, 0.014], ["C", 0.3295, 0.9988, 0.0133], ["C", 0.1612, 0.1642, 0.0134], ["C", 0.3278, 0.4955, 0.012], ["C", 0.4957, 0.8312, 0.0142], ["C", 0.5005, 0.332, 0.0148], ["C", 0.6605, 0.6631, 0.0129], ["C", 0.8277, 0.997, 0.0139], ["C", 0.6623, 0.1684, 0.0155], ["C", 0.8328, 0.5009, 0.0149], ["C", 0.9968, 0.8322, 0.0144], ["C", 0.9935, 0.3298, 0.0135], ["Si", 0.1664, 0.6669, 0.056], ["Si", 0.3324, 0.9997, 0.056], ["Si", 0.1653, 0.1665, 0.0556], ["Si", 0.3321, 0.4988, 0.0552], ["Si", 0.4992, 0.8326, 0.0562], ["Si", 0.5007, 0.3335, 0.0563], ["Si", 0.6653, 0.6659, 0.0557], ["Si", 0.8325, 0.9993, 0.056], ["Si", 0.6662, 0.1677, 0.0568], ["Si", 0.8333, 0.5001, 0.0562], ["Si", 0.9996, 0.8331, 0.056], ["Si", 0.999, 0.3326, 0.0557], ["C", 0.1667, 0.5, 0.0699], ["C", 0.3333, 0.8333, 0.0699], ["C", 0.1667, 1.0, 0.0699], ["C", 0.3333, 0.3333, 0.0699], ["C", 0.5, 0.6667, 0.0699], ["C", 0.5, 0.1667, 0.0699], ["C", 0.6667, 0.5, 0.0699], ["C", 0.8333, 0.8333, 0.0699], ["C", 0.6667, 1.0, 0.0699], ["C", 0.8333, 0.3333, 0.0699], ["C", 0.0, 0.6667, 0.0699], ["C", 0.0, 0.1667, 0.0699], ["Si", 0.1667, 0.5, 0.112], ["Si", 0.3333, 0.8333, 0.112], ["Si", 0.1667, 1.0, 0.112], ["Si", 0.3333, 0.3333, 0.112], ["Si", 0.5, 0.6667, 0.112], ["Si", 0.5, 0.1667, 0.112], ["Si", 0.6667, 0.5, 0.112], ["Si", 0.8333, 0.8333, 0.112], ["Si", 0.6667, 1.0, 0.112], ["Si", 0.8333, 0.3333, 0.112], ["Si", 0.0, 0.6667, 0.112], ["Si", 0.0, 0.1667, 0.112], ["C", 0.1667, 0.6667, 0.126], ["C", 0.3333, 0.0, 0.126], ["C", 0.1667, 0.1667, 0.126], ["C", 0.3333, 0.5, 0.126], ["C", 0.5, 0.8333, 0.126], ["C", 0.5, 0.3333, 0.126], ["C", 0.6667, 0.6667, 0.126], ["C", 0.8333, 0.0, 0.126], ["C", 0.6667, 0.1667, 0.126], ["C", 0.8333, 0.5, 0.126], ["C", 0.0, 0.8333, 0.126], ["C", 0.0, 0.3333, 0.126], ["Si", 0.1667, 0.6667, 0.1679], ["Si", 0.3333, 0.0, 0.1679], ["Si", 0.1667, 0.1667, 0.1679], ["Si", 0.3333, 0.5, 0.1679], ["Si", 0.5, 0.8333, 0.1679], ["Si", 0.5, 0.3333, 0.1679], ["Si", 0.6667, 0.6667, 0.1679], ["Si", 0.8333, 0.0, 0.1679], ["Si", 0.6667, 0.1667, 0.1679], ["Si", 0.8333, 0.5, 0.1679], ["Si", 0.0, 0.8333, 0.1679], ["Si", 0.0, 0.3333, 0.1679], ["C", 1.0, 0.5, 0.1818], ["C", 0.1667, 0.8333, 0.1818], ["C", 0.0, 0.0, 0.1818], ["C", 0.1667, 0.3333, 0.1818], ["C", 0.3333, 0.6667, 0.1818], ["C", 0.3333, 0.1667, 0.1818], ["C", 0.5, 0.5, 0.1818], ["C", 0.6667, 0.8333, 0.1818], ["C", 0.5, 1.0, 0.1818], ["C", 0.6667, 0.3333, 0.1818], ["C", 0.8333, 0.6667, 0.1818], ["C", 0.8333, 0.1667, 0.1818], ["Si", 1.0, 0.5, 0.2239], ["Si", 0.1667, 0.8333, 0.2239], ["Si", 0.0, 0.0, 0.2239], ["Si", 0.1667, 0.3333, 0.2239], ["Si", 0.3333, 0.6667, 0.2239], ["Si", 0.3333, 0.1667, 0.2239], ["Si", 0.5, 0.5, 0.2239], ["Si", 0.6667, 0.8333, 0.2239], ["Si", 0.5, 1.0, 0.2239], ["Si", 0.6667, 0.3333, 0.2239], ["Si", 0.8333, 0.6667, 0.2239], ["Si", 0.8333, 0.1667, 0.2239], ["C", 0.1667, 0.6667, 0.2379], ["C", 0.3333, 0.0, 0.2379], ["C", 0.1667, 0.1667, 0.2379], ["C", 0.3333, 0.5, 0.2379], ["C", 0.5, 0.8333, 0.2379], ["C", 0.5, 0.3333, 0.2379], ["C", 0.6667, 0.6667, 0.2379], ["C", 0.8333, 0.0, 0.2379], ["C", 0.6667, 0.1667, 0.2379], ["C", 0.8333, 0.5, 0.2379], ["C", 0.0, 0.8333, 0.2379], ["C", 0.0, 0.3333, 0.2379], ["H", 0.1667, 0.6667, 0.2617], ["H", 0.3333, 0.0, 0.2617], ["H", 0.1667, 0.1667, 0.2617], ["H", 0.3333, 0.5, 0.2617], ["H", 0.5, 0.8333, 0.2617], ["H", 0.5, 0.3333, 0.2617], ["H", 0.6667, 0.6667, 0.2617], ["H", 0.8333, 0.0, 0.2617], ["H", 0.6667, 0.1667, 0.2617], ["H", 0.8333, 0.5, 0.2617], ["H", 0.0, 0.8333, 0.2617], ["H", 0.0, 0.3333, 0.2617], ["O", 0.8672, 0.1816, 0.6449], ["Sc", 0.8099, 0.9119, 0.7483], ["O", 0.858, 0.7722, 0.7209], ["B", 0.9701, 0.5442, 0.6758], ["O", 0.9776, 0.9818, 0.9635], ["O", 0.8262, 0.3852, 0.8998], ["Sc", 0.6539, 0.5072, 0.6662], ["B", 0.2426, 0.026, 0.8468], ["O", 0.5024, 0.3205, 0.6896], ["B", 0.4332, 0.1994, 0.6727], ["Sc", 0.6237, 0.4319, 0.7747], ["O", 0.8285, 0.6633, 0.9647], ["B", 0.6394, 0.7995, 0.9347], ["B", 0.6968, 0.6569, 0.7256], ["O", 0.3285, 0.6685, 0.9633], ["O", 0.6446, 0.7219, 0.7463], ["O", 0.9273, 0.1424, 0.8528], ["B", 0.4311, 0.3151, 0.9497], ["Sc", 0.0688, 0.8159, 0.7255], ["B", 0.7058, 0.6447, 0.8207], ["O", 0.3494, 0.1742, 0.6477], ["O", 0.6274, 0.3412, 0.814], ["O", 0.8114, 0.6831, 0.843], ["B", 0.2862, 0.6718, 0.9348], ["O", 0.9956, 0.2857, 0.918], ["B", 0.8483, 0.1467, 0.7019], ["O", 0.652, 0.0793, 0.9208], ["O", 0.9193, 0.9528, 0.8257], ["O", 0.6709, 0.8365, 0.6477], ["Sc", 0.9474, 0.8259, 0.9343], ["O", 0.5774, 0.2268, 0.7504], ["Sc", 0.8694, 0.3492, 0.9391], ["O", 0.2741, 0.7865, 0.924], ["B", 0.4793, 0.9861, 0.6731], ["O", 0.4045, 0.6048, 0.8721], ["O", 0.0115, 0.9829, 0.645], ["O", 0.4229, 0.3822, 0.7737], ["O", 0.0774, 0.6355, 0.6963], ["O", 0.6396, 0.5144, 0.886], ["O", 0.7757, 0.9009, 0.8709], ["O", 0.5606, 0.8283, 0.9138], ["O", 0.9866, 0.2424, 0.6902], ["O", 0.0748, 0.9202, 0.6885], ["O", 0.0495, 0.6696, 0.7909], ["O", 0.9997, 0.3164, 0.7995], ["Sc", 0.0466, 0.169, 0.8136], ["Sc", 0.8259, 0.5418, 0.8724], ["B", 0.1664, 0.0328, 0.764], ["O", 0.7559, 0.1928, 0.7091], ["Sc", 0.285, 0.1476, 0.899], ["O", 0.7843, 0.148, 0.9651], ["Sc", 0.9421, 0.3189, 0.8727], ["O", 0.0048, 0.5064, 0.9645], ["B", 0.9986, 0.251, 0.6601], ["O", 0.6895, 0.3508, 0.9632], ["O", 0.5188, 0.0121, 0.9655], ["O", 0.6566, 0.3395, 0.6444], ["O", 0.8349, 0.4924, 0.6868], ["O", 0.8374, 0.3932, 0.843], ["O", 0.3405, 0.6791, 0.6448], ["O", 0.4944, 0.5184, 0.6451], ["B", 0.105, 0.2757, 0.932], ["B", 0.1546, 0.6533, 0.7981], ["O", 0.5773, 0.0089, 0.7597], ["O", 0.2509, 0.0135, 0.7446], ["Sc", 0.4628, 0.6859, 0.677], ["O", 0.2911, 0.6057, 0.704], ["O", 0.6331, 0.1614, 0.8462], ["O", 0.5107, 0.0029, 0.6442], ["O", 0.1761, 0.9431, 0.9179], ["B", 0.8694, 0.992, 0.8509], ["O", 0.8995, 0.6561, 0.9097], ["Sc", 0.8272, 0.8492, 0.678], ["O", 0.2623, 0.6428, 0.8062], ["Sc", 0.6309, 0.6926, 0.8754], ["O", 0.0032, 0.5176, 0.6478], ["O", 0.1371, 0.3166, 0.9621], ["O", 0.0239, 0.9164, 0.7667], ["Sc", 0.4241, 0.9755, 0.7307], ["O", 0.2673, 0.3398, 0.815], ["O", 0.7797, 0.2468, 0.7742], ["B", 0.6979, 0.3013, 0.8326], ["O", 0.8869, 0.0922, 0.7761], ["O", 0.4388, 0.081, 0.6869], ["O", 0.4933, 0.4574, 0.9628], ["O", 0.4729, 0.3099, 0.922], ["O", 0.3441, 0.191, 0.9653], ["B", 0.2096, 0.8586, 0.9349], ["O", 0.1818, 0.2292, 0.917], ["B", 0.889, 0.2203, 0.7823], ["Sc", 0.681, 0.3318, 0.7117], ["O", 0.2003, 0.1512, 0.7825], ["O", 0.6401, 0.6586, 0.6945], ["O", 0.382, 0.0673, 0.8605], ["O", 0.8219, 0.0052, 0.7072], ["O", 0.1315, 0.3184, 0.6462], ["O", 0.2617, 0.563, 0.9157], ["O", 0.5735, 0.6271, 0.829], ["B", 0.212, 0.6658, 0.7093], ["O", 0.4852, 0.8939, 0.6927], ["O", 0.1907, 0.1082, 0.8587], ["O", 0.6848, 0.5164, 0.733], ["O", 0.1556, 0.4743, 0.8667], ["O", 0.1511, 0.8333, 0.9636], ["B", 0.2705, 0.549, 0.8853], ["O", 0.6483, 0.8387, 0.9636], ["O", 0.1729, 0.9137, 0.8283], ["O", 0.5138, 0.9583, 0.8773], ["O", 0.755, 0.6419, 0.7932], ["O", 0.8281, 0.6859, 0.6459], ["O", 0.2432, 0.775, 0.7305], ["B", 0.6469, 0.1548, 0.7617], ["Sc", 0.3526, 0.5442, 0.8287], ["B", 0.51, 0.0644, 0.8599], ["O", 0.705, 0.73, 0.9233], ["B", 0.0926, 0.9257, 0.659], ["O", 0.1612, 0.8645, 0.6447], ["Sc", 0.976, 0.807, 0.8094], ["B", 0.6476, 0.0735, 0.9513], ["Sc", 0.6866, 0.516, 0.9296], ["B", 0.3085, 0.2973, 0.7894], ["B", 0.5756, 0.957, 0.9031]]}, "structure_after_r2scan": {"lattice_angstrom": [[9.228, 5.328, 0.0], [-9.228, 5.328, 0.0], [0.0, 0.0, 44.979]], "sites_fractional": [["Si", 0.001, 0.5054, 0.6104], ["Si", 0.1685, 0.8389, 0.6079], ["Si", 0.0033, 0.9989, 0.6079], ["Si", 0.1628, 0.3337, 0.6097], ["Si", 0.3354, 0.6701, 0.6093], ["Si", 0.3415, 0.1715, 0.6106], ["Si", 0.4978, 0.5038, 0.609], ["Si", 0.6683, 0.8341, 0.6111], ["Si", 0.5042, 0.0004, 0.6082], ["Si", 0.6682, 0.3354, 0.6085], ["Si", 0.8333, 0.6705, 0.6091], ["Si", 0.8394, 0.171, 0.6086], ["C", 0.1678, 0.6707, 0.5961], ["C", 0.3378, 0.004, 0.5955], ["C", 0.1709, 0.1687, 0.5968], ["C", 0.3298, 0.4995, 0.5957], ["C", 0.5036, 0.8347, 0.5951], ["C", 0.5008, 0.3368, 0.5952], ["C", 0.6667, 0.669, 0.5952], ["C", 0.8362, 0.001, 0.5962], ["C", 0.6705, 0.1682, 0.5954], ["C", 0.8357, 0.504, 0.5956], ["C", 0.0005, 0.8337, 0.5941], ["C", 0.0014, 0.3393, 0.595], ["Si", 0.1665, 0.6671, 0.5537], ["Si", 0.3343, 0.001, 0.5534], ["Si", 0.1681, 0.1673, 0.5538], ["Si", 0.3323, 0.4995, 0.5536], ["Si", 0.5011, 0.8332, 0.5534], ["Si", 0.4996, 0.3338, 0.5534], ["Si", 0.6665, 0.6671, 0.5535], ["Si", 0.8332, 0.9994, 0.5536], ["Si", 0.6677, 0.1669, 0.5534], ["Si", 0.834, 0.5009, 0.5536], ["Si", 0.9994, 0.8327, 0.5527], ["Si", 0.0003, 0.335, 0.5533], ["C", 0.1667, 0.5, 0.5394], ["C", 0.3333, 0.8333, 0.5394], ["C", 0.1667, 1.0, 0.5394], ["C", 0.3333, 0.3333, 0.5394], ["C", 0.5, 0.6667, 0.5394], ["C", 0.5, 0.1667, 0.5394], ["C", 0.6667, 0.5, 0.5394], ["C", 0.8333, 0.8333, 0.5394], ["C", 0.6667, 1.0, 0.5394], ["C", 0.8333, 0.3333, 0.5394], ["C", 0.0, 0.6667, 0.5394], ["C", 0.0, 0.1667, 0.5394], ["Si", 0.1667, 0.5, 0.4973], ["Si", 0.3333, 0.8333, 0.4973], ["Si", 0.1667, 1.0, 0.4973], ["Si", 0.3333, 0.3333, 0.4973], ["Si", 0.5, 0.6667, 0.4973], ["Si", 0.5, 0.1667, 0.4973], ["Si", 0.6667, 0.5, 0.4973], ["Si", 0.8333, 0.8333, 0.4973], ["Si", 0.6667, 1.0, 0.4973], ["Si", 0.8333, 0.3333, 0.4973], ["Si", 0.0, 0.6667, 0.4973], ["Si", 0.0, 0.1667, 0.4973], ["C", 0.1667, 0.6667, 0.4833], ["C", 0.3333, 0.0, 0.4833], ["C", 0.1667, 0.1667, 0.4833], ["C", 0.3333, 0.5, 0.4833], ["C", 0.5, 0.8333, 0.4833], ["C", 0.5, 0.3333, 0.4833], ["C", 0.6667, 0.6667, 0.4833], ["C", 0.8333, 0.0, 0.4833], ["C", 0.6667, 0.1667, 0.4833], ["C", 0.8333, 0.5, 0.4833], ["C", 0.0, 0.8333, 0.4833], ["C", 0.0, 0.3333, 0.4833], ["Si", 0.1667, 0.6667, 0.4413], ["Si", 0.3333, 0.0, 0.4413], ["Si", 0.1667, 0.1667, 0.4413], ["Si", 0.3333, 0.5, 0.4413], ["Si", 0.5, 0.8333, 0.4413], ["Si", 0.5, 0.3333, 0.4413], ["Si", 0.6667, 0.6667, 0.4413], ["Si", 0.8333, 0.0, 0.4413], ["Si", 0.6667, 0.1667, 0.4413], ["Si", 0.8333, 0.5, 0.4413], ["Si", 0.0, 0.8333, 0.4413], ["Si", 0.0, 0.3333, 0.4413], ["C", 1.0, 0.5, 0.4275], ["C", 0.1667, 0.8333, 0.4275], ["C", 0.0, 0.0, 0.4275], ["C", 0.1667, 0.3333, 0.4275], ["C", 0.3333, 0.6667, 0.4275], ["C", 0.3333, 0.1667, 0.4275], ["C", 0.5, 0.5, 0.4275], ["C", 0.6667, 0.8333, 0.4275], ["C", 0.5, 1.0, 0.4275], ["C", 0.6667, 0.3333, 0.4275], ["C", 0.8333, 0.6667, 0.4275], ["C", 0.8333, 0.1667, 0.4275], ["Si", 1.0, 0.5, 0.3853], ["Si", 0.1667, 0.8333, 0.3853], ["Si", 0.0, 0.0, 0.3853], ["Si", 0.1667, 0.3333, 0.3853], ["Si", 0.3333, 0.6667, 0.3853], ["Si", 0.3333, 0.1667, 0.3853], ["Si", 0.5, 0.5, 0.3853], ["Si", 0.6667, 0.8333, 0.3853], ["Si", 0.5, 1.0, 0.3853], ["Si", 0.6667, 0.3333, 0.3853], ["Si", 0.8333, 0.6667, 0.3853], ["Si", 0.8333, 0.1667, 0.3853], ["C", 0.1667, 0.6667, 0.3713], ["C", 0.3333, 0.0, 0.3713], ["C", 0.1667, 0.1667, 0.3713], ["C", 0.3333, 0.5, 0.3713], ["C", 0.5, 0.8333, 0.3713], ["C", 0.5, 0.3333, 0.3713], ["C", 0.6667, 0.6667, 0.3713], ["C", 0.8333, 0.0, 0.3713], ["C", 0.6667, 0.1667, 0.3713], ["C", 0.8333, 0.5, 0.3713], ["C", 0.0, 0.8333, 0.3713], ["C", 0.0, 0.3333, 0.3713], ["H", 0.1667, 0.6667, 0.3475], ["H", 0.3333, 0.0, 0.3475], ["H", 0.1667, 0.1667, 0.3475], ["H", 0.3333, 0.5, 0.3475], ["H", 0.5, 0.8333, 0.3475], ["H", 0.5, 0.3333, 0.3475], ["H", 0.6667, 0.6667, 0.3475], ["H", 0.8333, 0.0, 0.3475], ["H", 0.6667, 0.1667, 0.3475], ["H", 0.8333, 0.5, 0.3475], ["H", 0.0, 0.8333, 0.3475], ["H", 0.0, 0.3333, 0.3475], ["Si", 0.0006, 0.5011, 1.0], ["Si", 0.1626, 0.8301, 0.0], ["Si", 0.9958, 0.9955, 0.9988], ["Si", 0.1587, 0.3259, 0.9981], ["Si", 0.3306, 0.6644, 0.9992], ["Si", 0.3326, 0.1676, 0.0013], ["Si", 0.4966, 0.4904, 0.9998], ["Si", 0.6628, 0.8295, 0.0], ["Si", 0.5002, 0.9997, 0.0018], ["Si", 0.6722, 0.3358, 0.9996], ["Si", 0.8326, 0.6637, 0.0008], ["Si", 0.8243, 0.1599, 0.0022], ["C", 0.1673, 0.6666, 0.0139], ["C", 0.3309, 0.9979, 0.013], ["C", 0.163, 0.1635, 0.0134], ["C", 0.3295, 0.495, 0.0119], ["C", 0.4972, 0.8301, 0.0139], ["C", 0.502, 0.3308, 0.0147], ["C", 0.662, 0.662, 0.0129], ["C", 0.8295, 0.9957, 0.0139], ["C", 0.6636, 0.1666, 0.0154], ["C", 0.8345, 0.4999, 0.0148], ["C", 0.9985, 0.8315, 0.0142], ["C", 0.9952, 0.3289, 0.0133], ["Si", 0.1666, 0.6668, 0.0558], ["Si", 0.3326, 0.9994, 0.0559], ["Si", 0.1656, 0.1661, 0.0556], ["Si", 0.3325, 0.4987, 0.0551], ["Si", 0.4994, 0.8324, 0.056], ["Si", 0.501, 0.3332, 0.0562], ["Si", 0.6654, 0.6655, 0.0557], ["Si", 0.8328, 0.999, 0.056], ["Si", 0.6662, 0.1674, 0.0567], ["Si", 0.8336, 0.4998, 0.0561], ["Si", 0.9999, 0.833, 0.0559], ["Si", 0.9991, 0.3323, 0.0557], ["C", 0.1667, 0.5, 0.0699], ["C", 0.3333, 0.8333, 0.0699], ["C", 0.1667, 1.0, 0.0699], ["C", 0.3333, 0.3333, 0.0699], ["C", 0.5, 0.6667, 0.0699], ["C", 0.5, 0.1667, 0.0699], ["C", 0.6667, 0.5, 0.0699], ["C", 0.8333, 0.8333, 0.0699], ["C", 0.6667, 1.0, 0.0699], ["C", 0.8333, 0.3333, 0.0699], ["C", 0.0, 0.6667, 0.0699], ["C", 0.0, 0.1667, 0.0699], ["Si", 0.1667, 0.5, 0.112], ["Si", 0.3333, 0.8333, 0.112], ["Si", 0.1667, 1.0, 0.112], ["Si", 0.3333, 0.3333, 0.112], ["Si", 0.5, 0.6667, 0.112], ["Si", 0.5, 0.1667, 0.112], ["Si", 0.6667, 0.5, 0.112], ["Si", 0.8333, 0.8333, 0.112], ["Si", 0.6667, 1.0, 0.112], ["Si", 0.8333, 0.3333, 0.112], ["Si", 0.0, 0.6667, 0.112], ["Si", 0.0, 0.1667, 0.112], ["C", 0.1667, 0.6667, 0.126], ["C", 0.3333, 0.0, 0.126], ["C", 0.1667, 0.1667, 0.126], ["C", 0.3333, 0.5, 0.126], ["C", 0.5, 0.8333, 0.126], ["C", 0.5, 0.3333, 0.126], ["C", 0.6667, 0.6667, 0.126], ["C", 0.8333, 0.0, 0.126], ["C", 0.6667, 0.1667, 0.126], ["C", 0.8333, 0.5, 0.126], ["C", 0.0, 0.8333, 0.126], ["C", 0.0, 0.3333, 0.126], ["Si", 0.1667, 0.6667, 0.1679], ["Si", 0.3333, 0.0, 0.1679], ["Si", 0.1667, 0.1667, 0.1679], ["Si", 0.3333, 0.5, 0.1679], ["Si", 0.5, 0.8333, 0.1679], ["Si", 0.5, 0.3333, 0.1679], ["Si", 0.6667, 0.6667, 0.1679], ["Si", 0.8333, 0.0, 0.1679], ["Si", 0.6667, 0.1667, 0.1679], ["Si", 0.8333, 0.5, 0.1679], ["Si", 0.0, 0.8333, 0.1679], ["Si", 0.0, 0.3333, 0.1679], ["C", 1.0, 0.5, 0.1818], ["C", 0.1667, 0.8333, 0.1818], ["C", 0.0, 0.0, 0.1818], ["C", 0.1667, 0.3333, 0.1818], ["C", 0.3333, 0.6667, 0.1818], ["C", 0.3333, 0.1667, 0.1818], ["C", 0.5, 0.5, 0.1818], ["C", 0.6667, 0.8333, 0.1818], ["C", 0.5, 1.0, 0.1818], ["C", 0.6667, 0.3333, 0.1818], ["C", 0.8333, 0.6667, 0.1818], ["C", 0.8333, 0.1667, 0.1818], ["Si", 1.0, 0.5, 0.2239], ["Si", 0.1667, 0.8333, 0.2239], ["Si", 0.0, 0.0, 0.2239], ["Si", 0.1667, 0.3333, 0.2239], ["Si", 0.3333, 0.6667, 0.2239], ["Si", 0.3333, 0.1667, 0.2239], ["Si", 0.5, 0.5, 0.2239], ["Si", 0.6667, 0.8333, 0.2239], ["Si", 0.5, 1.0, 0.2239], ["Si", 0.6667, 0.3333, 0.2239], ["Si", 0.8333, 0.6667, 0.2239], ["Si", 0.8333, 0.1667, 0.2239], ["C", 0.1667, 0.6667, 0.2379], ["C", 0.3333, 0.0, 0.2379], ["C", 0.1667, 0.1667, 0.2379], ["C", 0.3333, 0.5, 0.2379], ["C", 0.5, 0.8333, 0.2379], ["C", 0.5, 0.3333, 0.2379], ["C", 0.6667, 0.6667, 0.2379], ["C", 0.8333, 0.0, 0.2379], ["C", 0.6667, 0.1667, 0.2379], ["C", 0.8333, 0.5, 0.2379], ["C", 0.0, 0.8333, 0.2379], ["C", 0.0, 0.3333, 0.2379], ["H", 0.1667, 0.6667, 0.2617], ["H", 0.3333, 0.0, 0.2617], ["H", 0.1667, 0.1667, 0.2617], ["H", 0.3333, 0.5, 0.2617], ["H", 0.5, 0.8333, 0.2617], ["H", 0.5, 0.3333, 0.2617], ["H", 0.6667, 0.6667, 0.2617], ["H", 0.8333, 0.0, 0.2617], ["H", 0.6667, 0.1667, 0.2617], ["H", 0.8333, 0.5, 0.2617], ["H", 0.0, 0.8333, 0.2617], ["H", 0.0, 0.3333, 0.2617], ["O", 0.868, 0.1802, 0.6448], ["Sc", 0.8151, 0.901, 0.7492], ["O", 0.8656, 0.7649, 0.7215], ["B", 0.9756, 0.5389, 0.6753], ["O", 0.9825, 0.9829, 0.9633], ["O", 0.8394, 0.3795, 0.9001], ["Sc", 0.6567, 0.5, 0.6662], ["B", 0.259, 0.0265, 0.8468], ["O", 0.5092, 0.3103, 0.6897], ["B", 0.4328, 0.1894, 0.673], ["Sc", 0.6374, 0.424, 0.7749], ["O", 0.8317, 0.6613, 0.965], ["B", 0.6409, 0.7917, 0.9349], ["B", 0.7051, 0.6489, 0.726], ["O", 0.3333, 0.6672, 0.963], ["O", 0.6512, 0.7114, 0.7468], ["O", 0.9382, 0.13, 0.8545], ["B", 0.4353, 0.3139, 0.9498], ["Sc", 0.0782, 0.8116, 0.7249], ["B", 0.7185, 0.634, 0.8212], ["O", 0.3526, 0.1709, 0.6478], ["O", 0.6426, 0.3335, 0.8142], ["O", 0.823, 0.6716, 0.8435], ["B", 0.2902, 0.6697, 0.9346], ["O", 0.9999, 0.2753, 0.9181], ["B", 0.8508, 0.1352, 0.7021], ["O", 0.6568, 0.0713, 0.9209], ["O", 0.9334, 0.9418, 0.8276], ["O", 0.6739, 0.8314, 0.6478], ["Sc", 0.9535, 0.8238, 0.9354], ["O", 0.5973, 0.2212, 0.7511], ["Sc", 0.8785, 0.344, 0.9398], ["O", 0.2779, 0.7845, 0.9239], ["B", 0.4793, 0.9777, 0.6728], ["O", 0.4155, 0.5891, 0.8737], ["O", 0.0124, 0.9792, 0.6451], ["O", 0.4349, 0.3654, 0.7725], ["O", 0.0843, 0.6295, 0.6957], ["O", 0.6536, 0.5057, 0.8868], ["O", 0.7875, 0.8886, 0.8723], ["O", 0.5615, 0.82, 0.914], ["O", 0.9879, 0.2291, 0.6899], ["O", 0.0763, 0.9148, 0.6883], ["O", 0.0669, 0.6616, 0.7931], ["O", 0.0132, 0.302, 0.8019], ["Sc", 0.0653, 0.1588, 0.8162], ["Sc", 0.8427, 0.5376, 0.874], ["B", 0.1793, 0.0223, 0.7646], ["O", 0.757, 0.1814, 0.7082], ["Sc", 0.295, 0.1488, 0.8991], ["O", 0.7872, 0.1441, 0.9651], ["Sc", 0.9508, 0.3079, 0.8731], ["O", 0.0097, 0.5056, 0.9643], ["B", 0.9994, 0.2457, 0.6599], ["O", 0.6952, 0.3476, 0.9631], ["O", 0.5211, 0.0103, 0.9652], ["O", 0.6607, 0.3384, 0.6438], ["O", 0.8406, 0.4858, 0.6866], ["O", 0.8533, 0.3904, 0.8436], ["O", 0.344, 0.6768, 0.6447], ["O", 0.4983, 0.515, 0.6453], ["B", 0.1126, 0.2727, 0.9323], ["B", 0.1732, 0.647, 0.8], ["O", 0.5926, 0.9998, 0.7592], ["O", 0.2633, 0.0088, 0.744], ["Sc", 0.4671, 0.6767, 0.6759], ["O", 0.2966, 0.597, 0.7034], ["O", 0.6501, 0.1595, 0.8479], ["O", 0.5145, 0.9999, 0.6441], ["O", 0.1831, 0.9433, 0.9175], ["B", 0.8816, 0.9803, 0.8525], ["O", 0.9097, 0.6547, 0.9109], ["Sc", 0.8307, 0.8414, 0.678], ["O", 0.2831, 0.6384, 0.8073], ["Sc", 0.6419, 0.6801, 0.8758], ["O", 0.0064, 0.5137, 0.6472], ["O", 0.142, 0.3153, 0.9621], ["O", 0.039, 0.9037, 0.7675], ["Sc", 0.4359, 0.9676, 0.7306], ["O", 0.2855, 0.3331, 0.8145], ["O", 0.7987, 0.2342, 0.7743], ["B", 0.7137, 0.2979, 0.8335], ["O", 0.9036, 0.0785, 0.7783], ["O", 0.432, 0.0668, 0.6867], ["O", 0.4968, 0.4563, 0.9627], ["O", 0.4802, 0.3076, 0.9224], ["O", 0.3467, 0.1896, 0.9651], ["B", 0.214, 0.8571, 0.9348], ["O", 0.1955, 0.2343, 0.9169], ["B", 0.9043, 0.2058, 0.7842], ["Sc", 0.6897, 0.326, 0.7116], ["O", 0.2125, 0.1392, 0.7834], ["O", 0.6479, 0.6515, 0.6949], ["O", 0.3985, 0.0723, 0.8604], ["O", 0.8247, 0.995, 0.7081], ["O", 0.1322, 0.3156, 0.646], ["O", 0.2635, 0.5606, 0.9153], ["O", 0.5849, 0.6145, 0.8293], ["B", 0.2188, 0.6585, 0.7087], ["O", 0.4892, 0.8865, 0.6921], ["O", 0.206, 0.1109, 0.8576], ["O", 0.6943, 0.5083, 0.7331], ["O", 0.1679, 0.4604, 0.8664], ["O", 0.1515, 0.8305, 0.9631], ["B", 0.2793, 0.5379, 0.8858], ["O", 0.6533, 0.8365, 0.9634], ["O", 0.1907, 0.9128, 0.8286], ["O", 0.5203, 0.9523, 0.8773], ["O", 0.7689, 0.6347, 0.7936], ["O", 0.8299, 0.68, 0.6458], ["O", 0.2514, 0.769, 0.7297], ["B", 0.6649, 0.1461, 0.7619], ["Sc", 0.3634, 0.5315, 0.8301], ["B", 0.5233, 0.0635, 0.8607], ["O", 0.7043, 0.7197, 0.9236], ["B", 0.0942, 0.9224, 0.6587], ["O", 0.1622, 0.8615, 0.6443], ["Sc", 0.9908, 0.7987, 0.8103], ["B", 0.6507, 0.0685, 0.9513], ["Sc", 0.6945, 0.5118, 0.931], ["B", 0.3221, 0.2852, 0.7891], ["B", 0.5788, 0.9488, 0.9035]]}, "definitions": "The barrier for holes is the channel's valence edge less the insulator's, and that for electrons is the insulator's conduction edge less the channel's. By our own rule, the glass's valence edge passes over one filled level for every 20 anions, which in oxides usually puts it 0.2 to 0.7 eV under the highest, and with nitrogen can put it further. Its conduction edge passes over up to as many empty levels that are spread over fewer than ten atoms.", "run_times": ["r²SCAN and HSE06 on the channel's crystal (8 atoms): 8 s on 16 vCPUs (Intel Xeon).", "melt, quench and vibrations of the glass with PET-MAD, 6 runs (120 atoms): 2,357 to 3,299 s each on 4 vCPUs (AMD EPYC).", "r²SCAN relaxation of the glass in the DFT code, 6 runs (120 atoms): 150 to 556 s each on 16 vCPUs (AMD EPYC).", "levels of the glass in the DFT code, once with HSE06 and twice with dielectric-dependent PBE0, 6 runs (120 atoms): 279 to 596 s each on 16 vCPUs (AMD EPYC, Intel Xeon).", "melt and quench of the insulator on the channel with PET-MAD, 10 runs (290 atoms): 1,171 to 2,320 s each on 16 vCPUs (AMD EPYC, Intel Xeon).", "r²SCAN relaxation of the stack in the DFT code, 10 runs (386 atoms): 237 to 563 s each on 16 vCPUs (AMD EPYC, Intel Xeon)."]}